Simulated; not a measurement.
{"formula": "AuCrO2", "space_group": "R-3m", "property": "effective masses", "method": {"name": "r²SCAN+U without spin–orbit coupling or phonons, as the bare bands' conductivity masses, averaged over each edge's carriers at 300 K", "program": "The DFT code and BoltzTraP2 26.3.1", "known_error": "We have no test on magnets, whose masses depend strongly on the functional and the U."}, "notes": ["A carrier's mass is the harmonic mean over directions.", "The distance to the next band is the least at one k-point, among the states within 0.1 eV of the edge.", "Spin–orbit coupling on its heavy atoms can change the masses markedly.", "The moments are held in their order, which a real crystal may have lost at 300 K. Another order, even of nearly the same energy, can halve or double a heavy mass.", "These masses can depend strongly on the U, and with the same U two codes differed by a quarter in one of our tests. Real carriers in such a crystal may hop as small polarons, which are left out.", "The remaining notes are on the crystal's structure and ground state.", "In our tests on oxides, the gap in r²SCAN with a U missed measured ones by 0.5 eV on average, and was about as often too wide as too narrow.", "With spin–orbit coupling a gap in r²SCAN+U is usually too narrow, so it needn't be nearer the real one than the gap without.", "r²SCAN+U can choose the wrong magnetic order, or give one to a crystal that really has none."], "structure": {"cell": {"a": 3.019, "c": 18.325}, "sites": [["Au", "3a", 0, 0, 0], ["Cr", "3b", 0, 0, 0.5], ["O", "6c", 0, 0, 0.1133]], "relaxed_in": "r²SCAN+U (U = 1 eV on Cr)", "starting_structure": "a calculated one from the Open Quantum Materials Database"}, "values": {"electron_mass_mₑ": 0.85, "electron_masses_by_direction_mₑ": {"in the ab plane": 0.86, "along c": 0.83}, "electron_density_of_states_mass_mₑ": 2.9, "effective_density_of_conduction_states_at_300_K_per_cm3": 1.2e+20, "distance_to_the_next_conduction_band_of_its_spin_eV": 0.64, "hole_mass_mₑ": 0.73, "hole_masses_by_direction_mₑ": {"in the ab plane": 0.52, "along c": 4.0}, "hole_density_of_states_mass_mₑ": 3.3, "effective_density_of_valence_states_at_300_K_per_cm3": 1.5e+20, "distance_to_the_next_valence_band_of_its_spin_eV": 0.07}, "ground_state": {"method": "r²SCAN+U", "program": "dft", "energy_above_hull_meV_per_atom": 0, "magnetic_order": "antiferromagnetic"}, "notes_on_the_results": {"notes": ["The magnetic cell is twice as large as the crystal's primitive cell. That folds the bands, so the next band can be the same one, brought from another wavevector."]}, "run_times": {"this_property": ["r²SCAN+U single point with band energies, 6 runs (8 atoms, 800 k-points, spin-polarised): from 9 s (bands at 104 k-points) to 25 s (bands at 320 k-points) on 16 vCPUs (Intel Xeon), summing to 1.8 min.", "r²SCAN+U single point with band energies (8 atoms, 800 k-points, bands at 1 k-point, spin-polarised): 12 s on 4 vCPUs (Intel Xeon).", "BoltzTraP2, band interpolation and Boltzmann transport (8 atoms, 6 bands, 662 irreducible k-points): 71 s on 4 vCPUs (AMD EPYC).", "Together these used 34 vCPU-minutes."]}}